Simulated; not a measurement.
{"material": "Zr₂Ga on BeTe(110)", "family": "metallic compounds on III–V and II–VI semiconductors", "design": {"semiconductor": "BeTe", "face": "(110)", "contact": "Zr2Ga"}, "name": "Zr₂Ga on BeTe(110)", "semiconductor": "BeTe", "semiconductor_face": "(110)", "contact": "Zr2Ga", "contact_structure": "relaxed from COD 1524521", "contact_space_group": "I4/mcm", "spin": "none, so any magnetic order is left out", "terminating_element": null, "segregated_element": null, "method": "Periodic cells of alternating semiconductor and contact, each with two interfaces and its own orientation of the contact, which takes the strain. The learned potential PET-MAD chose each cell's endings and arrangement. Our DFT code then relaxed all but the semiconductor's middle in r²SCAN (PAW, 480 eV). A barrier joins r²SCAN's Fermi level to the bulk's HSE06 band edges through the electrostatic potential in that middle, with spin–orbit coupling in the valence edge. It and the interface energy are means of the cell's two interfaces. The interface energy is against the bulk semiconductor and the strained contact, whose strain energy is the learned potential's, at the chemical potentials given, which are in the middle of any range that is left free, and against the pure element for any added atoms. That with no reservoir has each cell at the potentials that favour it least, of those that the two crystals allow. A relaxation has settled once its forces are under 0.12 eV/Å and the next step promises under 0.03 eV, or once they are under 0.35 eV/Å and two steps have gained under 0.03 eV.", "check_against_measurements": {"summary": "This method failed its comparison with measurements on such contacts. Against 47 published barriers of cleanly laid contacts on III–V crystals, nearly all pure metals and two on an antimony-covered face, it was 0.30 eV off (root mean square), and 0.19 eV too low on average. The difference between two contacts on one crystal was 0.22 eV off, which is worse than the 0.17 eV of predicting none, though the difference between two semiconductors under one metal did beat that. These compounds, the ordered alloys and interface energies are unchecked. So these values are this method's, and aren't known to be a real contact's.", "properties": {}}, "notes": ["every interface is clean and at 0 K; the search lets the outer 3 to 4 Å of each crystal mix, which for a reactive metal can take up most or all of the contact, as that may be only 11 Å thick", "the search is short and can miss the lowest arrangement, and the barriers have no image lowering or band bending", "the k-mesh is shifted to leave out the zone's centre, so states at a band's very edge aren't sampled; a negative barrier means that the Fermi level lies in the band, and its size is rough", "VASP supplied the band edges' small steps from the k-mesh to the true extrema, and the spin–orbit shift", "the comparison with measurements above has no II–VI crystal; in a separate one, electron barriers on ZnS, ZnTe and CdTe were nearly 0.4 eV too low"], "caution": "Some of these results are doubtful; see the notes after them.", "electron_barrier_eV": 1.17, "hole_barrier_eV": 1.24, "hse06_band_gap_eV": 2.41, "interface_energy_J_per_m2": 0.36, "interface_energy_with_no_reservoir_J_per_m2": 0.74, "values_are": "means over the cells", "cells_without_a_result": 0, "barrier_standard_error_eV": 0.09, "barrier_standard_error_is": "from these cells' scatter", "chemical_potentials_against_the_elements_eV": {"Be": -0.47, "Te": -0.47, "Zr": -0.4, "Ga": -0.81}, "cells": [{"contact_face": "(101)", "contact_strains_percent": [6.9, -2.3], "area_angstrom2": 90.6, "formula": "Be51Ga20Te57Zr39", "electron_barrier_eV": 1.43, "hole_barrier_eV": 0.98, "interface_energy_J_per_m2": 0.38, "k_mesh": [4, 2, 1], "largest_force_eV_per_angstrom": 0.065, "relaxation_settled": true, "thickest_mixed_layer_angstrom": 1.0, "contact_atoms": 59, "contact_atoms_over_3.6_angstrom_from_the_semiconductors": 33, "structure_from_the_learned_potential": {"lattice_angstrom": [[4.002, 5.66, 0.0], [-12.007, 5.66, 0.0], [-5.533, 2.133, 41.433]], "species": ["Zr", "Zr", "Zr", "Ga", "Ga", "Ga", "Zr", "Zr", "Zr", "Ga", "Ga", "Be", "Be", "Zr", "Te", "Zr", "Te", "Zr", "Te", "Te", "Te", "Te", "Te", "Be", "Te", "Te", "Be", "Be", "Be", "Be", "Be", "Be", "Te", "Be", "Te", "Te", "Te", "Te", "Te", "Te", "Te", "Be", "Be", "Be", "Be", "Te", "Te", "Te", "Te", "Be", "Be", "Be", "Be", "Te", "Te", "Te", "Te", "Be", "Be", "Be", "Be", "Te", "Te", "Te", "Te", "Be", "Be", "Be", "Be", "Te", "Te", "Te", "Te", "Be", "Be", "Be", "Be", "Te", "Te", "Te", "Te", "Be", "Be", "Be", "Be", "Te", "Te", "Te", "Te", "Be", "Be", "Be", "Be", "Te", "Te", "Te", "Te", "Be", "Be", "Be", "Be", "Te", "Te", "Be", "Be", "Be", "Be", "Te", "Te", "Be", "Be", "Be", "Be", "Te", "Te", "Te", "Te", "Te", "Te", "Te", "Te", "Zr", "Be", "Zr", "Zr", "Ga", "Ga", "Ga", "Zr", "Zr", "Zr", "Zr", "Zr", "Zr", "Ga", "Ga", "Ga", "Zr", "Zr", "Zr", "Zr", "Zr", "Zr", "Ga", "Ga", "Ga", "Zr", "Zr", "Zr", "Zr", "Zr", "Zr", "Ga", "Ga", "Ga", "Zr", "Zr", "Zr", "Zr", "Zr", "Zr", "Ga", "Ga", "Ga", "Zr", "Zr", "Zr"], "cartesian_positions_angstrom": [[-2.763, 6.432, -15.654], [-1.292, 0.808, -15.487], [-8.082, 6.371, -15.409], [-2.767, 3.43, -15.248], [-4.051, 8.912, -15.24], [-9.409, 9.218, -15.15], [-0.222, 4.298, -14.891], [-6.64, 10.12, -14.637], [-5.432, 4.119, -14.396], [-5.5, 6.911, -14.34], [-0.699, 6.998, -13.954], [-2.546, 4.952, -13.527], [1.65, 4.991, -13.397], [-10.607, 7.618, -13.188], [-7.78, 8.053, -13.03], [-2.238, 2.287, -12.772], [-8.017, 4.508, -12.545], [-3.544, 7.28, -12.517], [3.648, 5.601, -12.395], [-0.077, 4.089, -11.887], [-4.064, 4.354, -11.802], [-5.903, 7.164, -10.135], [-9.967, 7.061, -10.111], [-7.913, 5.693, -10.144], [-1.986, 7.083, -9.984], [-2.105, 1.447, -9.879], [-0.038, 5.645, -9.879], [-0.031, 0.187, -9.805], [-4.006, 5.742, -9.781], [-5.956, 8.485, -8.054], [-9.98, 8.456, -8.046], [-2.031, 8.506, -7.981], [-7.984, 4.285, -8.092], [-2.048, 2.868, -7.925], [-7.989, 9.877, -8.031], [-0.001, 4.186, -7.97], [-4.031, 4.232, -7.923], [-6.004, 7.075, -6.004], [-2.001, 7.075, -6.004], [-10.006, 7.075, -6.004], [-2.001, 1.415, -6.004], [-8.005, 5.66, -6.004], [-4.002, 5.66, -6.004], [0.0, 0.0, -6.004], [0.0, 5.66, -6.004], [-8.005, 4.245, -4.002], [-4.002, 4.245, -4.002], [-8.005, 9.905, -4.002], [0.0, 4.245, -4.002], [-6.004, 8.49, -4.002], [-6.004, 2.83, -4.002], [2.001, 2.83, -4.002], [-2.001, 2.83, -4.002], [-6.004, 7.075, -2.001], [-2.001, 7.075, -2.001], [-10.006, 7.075, -2.001], [-2.001, 1.415, -2.001], [-8.005, 5.66, -2.001], [-4.002, 5.66, -2.001], [0.0, 0.0, -2.001], [0.0, 5.66, -2.001], [-8.005, 4.245, 0.0], [-4.002, 4.245, 0.0], [-8.005, 9.905, 0.0], [0.0, 4.245, 0.0], [-6.004, 8.49, 0.0], [-6.004, 2.83, 0.0], [2.001, 2.83, 0.0], [-2.001, 2.83, 0.0], [-6.004, 7.075, 2.001], [-2.001, 7.075, 2.001], [-10.006, 7.075, 2.001], [-2.001, 1.415, 2.001], [-8.005, 5.66, 2.001], [-4.002, 5.66, 2.001], [0.0, 0.0, 2.001], [0.0, 5.66, 2.001], [-8.005, 4.245, 4.002], [-4.002, 4.245, 4.002], [-8.005, 9.905, 4.002], [0.0, 4.245, 4.002], [-6.004, 8.49, 4.002], [-6.004, 2.83, 4.002], [2.001, 2.83, 4.002], [-2.001, 2.83, 4.002], [-6.004, 7.075, 6.004], [-2.001, 7.075, 6.004], [-10.006, 7.075, 6.004], [-2.001, 1.415, 6.004], [-8.005, 5.66, 6.004], [-4.002, 5.66, 6.004], [0.0, 0.0, 6.004], [0.0, 5.66, 6.004], [0.011, 4.272, 8.036], [-8.008, 4.225, 8.011], [-4.002, 4.255, 8.036], [-8.025, 9.905, 8.037], [-1.987, 2.854, 7.962], [-10.019, 8.489, 7.975], [-1.997, 8.486, 7.989], [-6.024, 8.492, 7.988], [-10.023, 7.031, 9.937], [-1.984, 1.479, 9.955], [0.054, 5.721, 10.044], [-4.036, 5.671, 10.066], [-8.029, 5.615, 10.034], [-8.026, 11.31, 10.076], [-1.997, 7.046, 10.003], [-6.028, 7.046, 9.995], [-5.987, 3.129, 11.592], [-2.002, 3.084, 11.787], [-10.074, 8.495, 11.826], [-6.015, 8.72, 11.671], [0.043, 4.36, 12.098], [-8.044, 9.842, 12.14], [-4.065, 4.393, 12.186], [-7.998, 4.26, 12.133], [-1.885, 1.706, 13.706], [-10.174, 6.956, 13.743], [-6.467, 7.226, 14.607], [-1.459, 7.227, 14.736], [-5.525, 4.48, 15.2], [-0.1, 1.189, 15.151], [-6.845, 10.076, 15.18], [-0.181, 3.867, 15.274], [2.515, 5.069, 15.839], [-2.876, 4.976, 15.845], [-8.204, 4.961, 15.916], [-4.07, 7.751, 16.171], [-2.851, 2.132, 16.271], [-9.554, 7.815, 16.327], [-6.758, 7.013, 17.643], [-1.465, 6.989, 17.736], [-0.123, 1.368, 17.728], [-1.468, 4.053, 17.86], [-6.762, 4.062, 17.838], [-8.101, 9.705, 17.851], [1.157, 4.985, 18.307], [-4.162, 5.064, 18.3], [-9.509, 5.049, 18.326], [-2.869, 2.11, 19.579], [-4.184, 7.804, 19.514], [-9.527, 7.787, 19.588], [-0.214, 3.075, 20.042], [-5.515, 3.081, 20.018], [-6.852, 8.714, 19.984], [-1.604, 5.672, 20.454], [-6.912, 5.666, 20.408], [3.736, 5.641, 20.404], [1.173, 5.018, 21.705], [-4.152, 5.022, 21.745], [-9.5, 4.996, 21.711], [1.073, 1.947, 22.071], [-0.233, 7.663, 22.137], [-5.544, 7.658, 22.081], [-1.606, 2.923, 22.584], [-2.89, 8.603, 22.555], [-8.247, 8.56, 22.529], [3.727, 5.674, 23.746], [-1.603, 5.727, 23.822], [-6.945, 5.709, 23.709], [-9.673, 6.597, 24.245], [1.055, 6.622, 24.257], [-4.268, 6.686, 24.188], [0.907, 3.62, 24.367], [-4.308, 3.64, 24.686], [-5.683, 9.299, 24.52]]}, "structure_relaxed_in_r2scan": {"lattice_angstrom": [[4.002, 5.66, 0.0], [-12.007, 5.66, 0.0], [-5.389, 1.991, 41.476]], "species": ["Zr", "Zr", "Zr", "Ga", "Ga", "Ga", "Zr", "Zr", "Zr", "Ga", "Ga", "Be", "Be", "Zr", "Te", "Zr", "Te", "Zr", "Te", "Te", "Te", "Te", "Te", "Be", "Te", "Te", "Be", "Be", "Be", "Be", "Be", "Be", "Te", "Be", "Te", "Te", "Te", "Te", "Te", "Te", "Te", "Be", "Be", "Be", "Be", "Te", "Te", "Te", "Te", "Be", "Be", "Be", "Be", "Te", "Te", "Te", "Te", "Be", "Be", "Be", "Be", "Te", "Te", "Te", "Te", "Be", "Be", "Be", "Be", "Te", "Te", "Te", "Te", "Be", "Be", "Be", "Be", "Te", "Te", "Te", "Te", "Be", "Be", "Be", "Be", "Te", "Te", "Te", "Te", "Be", "Be", "Be", "Be", "Te", "Te", "Te", "Te", "Be", "Be", "Be", "Be", "Te", "Te", "Be", "Be", "Be", "Be", "Te", "Te", "Be", "Be", "Be", "Be", "Te", "Te", "Te", "Te", "Te", "Te", "Te", "Te", "Zr", "Be", "Zr", "Zr", "Ga", "Ga", "Ga", "Zr", "Zr", "Zr", "Zr", "Zr", "Zr", "Ga", "Ga", "Ga", "Zr", "Zr", "Zr", "Zr", "Zr", "Zr", "Ga", "Ga", "Ga", "Zr", "Zr", "Zr", "Zr", "Zr", "Zr", "Ga", "Ga", "Ga", "Zr", "Zr", "Zr", "Zr", "Zr", "Zr", "Ga", "Ga", "Ga", "Zr", "Zr", "Zr"], "cartesian_positions_angstrom": [[-2.729, 6.398, -15.656], [-1.327, 0.869, -15.465], [-8.106, 6.356, -15.403], [-2.845, 3.386, -15.283], [-3.993, 8.89, -15.264], [-9.473, 9.296, -15.178], [-0.292, 4.226, -14.884], [-6.617, 10.099, -14.626], [-5.433, 4.202, -14.397], [-5.549, 6.99, -14.309], [-0.489, 7.046, -14.151], [-2.651, 4.912, -13.584], [1.571, 5.124, -13.42], [-10.633, 7.577, -13.291], [-7.845, 8.059, -13.023], [-2.194, 2.358, -12.721], [-7.996, 4.476, -12.597], [-3.438, 7.24, -12.614], [3.643, 5.609, -12.407], [0.012, 4.083, -11.874], [-4.071, 4.376, -11.774], [-5.914, 7.157, -10.112], [-9.975, 7.038, -10.098], [-7.914, 5.706, -10.109], [-1.972, 7.1, -9.981], [-2.095, 1.445, -9.848], [-0.036, 5.656, -9.877], [-0.034, 0.16, -9.815], [-3.989, 5.778, -9.766], [-5.964, 8.472, -8.055], [-9.985, 8.443, -8.053], [-2.02, 8.513, -7.98], [-7.989, 4.27, -8.078], [-2.042, 2.876, -7.918], [-7.996, 9.865, -8.024], [0.003, 4.193, -7.967], [-4.022, 4.247, -7.924], [-6.004, 7.075, -6.004], [-2.001, 7.075, -6.004], [-10.006, 7.075, -6.004], [-2.001, 1.415, -6.004], [-8.005, 5.66, -6.004], [-4.002, 5.66, -6.004], [0.0, 0.0, -6.004], [0.0, 5.66, -6.004], [-8.005, 4.245, -4.002], [-4.002, 4.245, -4.002], [-8.005, 9.905, -4.002], [0.0, 4.245, -4.002], [-6.004, 8.49, -4.002], [-6.004, 2.83, -4.002], [2.001, 2.83, -4.002], [-2.001, 2.83, -4.002], [-6.004, 7.075, -2.001], [-2.001, 7.075, -2.001], [-10.006, 7.075, -2.001], [-2.001, 1.415, -2.001], [-8.005, 5.66, -2.001], [-4.002, 5.66, -2.001], [0.0, 0.0, -2.001], [0.0, 5.66, -2.001], [-8.005, 4.245, 0.0], [-4.002, 4.245, 0.0], [-8.005, 9.905, 0.0], [0.0, 4.245, 0.0], [-6.004, 8.49, 0.0], [-6.004, 2.83, 0.0], [2.001, 2.83, 0.0], [-2.001, 2.83, 0.0], [-6.004, 7.075, 2.001], [-2.001, 7.075, 2.001], [-10.006, 7.075, 2.001], [-2.001, 1.415, 2.001], [-8.005, 5.66, 2.001], [-4.002, 5.66, 2.001], [0.0, 0.0, 2.001], [0.0, 5.66, 2.001], [-8.005, 4.245, 4.002], [-4.002, 4.245, 4.002], [-8.005, 9.905, 4.002], [0.0, 4.245, 4.002], [-6.004, 8.49, 4.002], [-6.004, 2.83, 4.002], [2.001, 2.83, 4.002], [-2.001, 2.83, 4.002], [-6.004, 7.075, 6.004], [-2.001, 7.075, 6.004], [-10.006, 7.075, 6.004], [-2.001, 1.415, 6.004], [-8.005, 5.66, 6.004], [-4.002, 5.66, 6.004], [0.0, 0.0, 6.004], [0.0, 5.66, 6.004], [0.005, 4.265, 8.02], [-8.013, 4.232, 7.992], [-4.005, 4.248, 8.016], [-8.024, 9.909, 8.025], [-1.993, 2.845, 7.972], [-10.02, 8.492, 7.977], [-2.004, 8.488, 7.984], [-6.026, 8.496, 7.977], [-10.03, 7.045, 9.934], [-1.995, 1.465, 9.96], [0.041, 5.701, 10.036], [-4.033, 5.66, 10.038], [-8.042, 5.626, 10.004], [-8.03, 11.312, 10.066], [-2.004, 7.042, 9.98], [-6.032, 7.032, 9.95], [-6.008, 3.14, 11.552], [-2.021, 3.066, 11.793], [-10.08, 8.511, 11.835], [-6.019, 8.736, 11.577], [0.022, 4.35, 12.084], [-8.037, 9.842, 12.112], [-4.078, 4.384, 12.132], [-8.021, 4.272, 12.068], [-1.937, 1.693, 13.741], [-10.204, 6.984, 13.768], [-6.53, 7.241, 14.704], [-1.502, 7.238, 14.781], [-5.573, 4.489, 15.334], [-0.125, 1.255, 15.182], [-6.878, 10.119, 15.216], [-0.196, 3.945, 15.369], [2.496, 5.112, 15.888], [-2.924, 5.017, 15.899], [-8.27, 4.925, 15.95], [-4.094, 7.75, 16.238], [-2.882, 2.208, 16.327], [-9.573, 7.88, 16.354], [-6.807, 7.062, 17.693], [-1.48, 7.071, 17.779], [-0.143, 1.438, 17.743], [-1.5, 4.121, 17.928], [-6.797, 4.118, 17.893], [-8.127, 9.766, 17.898], [1.11, 5.038, 18.336], [-4.216, 5.097, 18.353], [-9.548, 5.084, 18.38], [-2.873, 2.171, 19.612], [-4.195, 7.866, 19.543], [-9.517, 7.844, 19.592], [-0.2, 3.092, 20.094], [-5.518, 3.099, 20.087], [-6.86, 8.736, 20.02], [-1.619, 5.714, 20.474], [-6.934, 5.692, 20.423], [3.706, 5.684, 20.414], [1.216, 4.977, 21.785], [-4.09, 4.957, 21.79], [-9.476, 4.964, 21.743], [1.113, 1.921, 22.073], [-0.189, 7.641, 22.154], [-5.5, 7.584, 22.076], [-1.545, 2.87, 22.63], [-2.833, 8.532, 22.615], [-8.217, 8.503, 22.555], [3.828, 5.643, 23.746], [-1.499, 5.702, 23.845], [-6.844, 5.637, 23.75], [-9.587, 6.526, 24.285], [1.144, 6.543, 24.292], [-4.198, 6.601, 24.206], [0.994, 3.532, 24.427], [-4.193, 3.568, 24.685], [-5.593, 9.188, 24.427]]}}, {"contact_face": "(110)", "contact_strains_percent": [5.5, 4.2], "area_angstrom2": 113.3, "formula": "Be63Ga24Te69Zr56", "electron_barrier_eV": 1.15, "hole_barrier_eV": 1.26, "interface_energy_J_per_m2": 0.34, "k_mesh": [6, 2, 1], "largest_force_eV_per_angstrom": 0.073, "relaxation_settled": true, "thickest_mixed_layer_angstrom": 2.2, "contact_atoms": 80, "contact_atoms_over_3.6_angstrom_from_the_semiconductors": 52, "structure_from_the_learned_potential": {"lattice_angstrom": [[0.0, 5.66, 0.0], [-20.012, 0.0, 0.0], [6.631, -1.288, 41.993]], "species": ["Zr", "Zr", "Zr", "Zr", "Ga", "Ga", "Ga", "Ga", "Ga", "Ga", "Ga", "Ga", "Zr", "Zr", "Zr", "Zr", "Zr", "Zr", "Zr", "Zr", "Zr", "Zr", "Zr", "Zr", "Be", "Te", "Te", "Te", "Te", "Be", "Te", "Te", "Te", "Be", "Te", "Te", "Be", "Be", "Be", "Be", "Be", "Be", "Be", "Te", "Te", "Be", "Te", "Te", "Te", "Te", "Te", "Te", "Te", "Te", "Be", "Be", "Be", "Be", "Be", "Te", "Te", "Te", "Te", "Te", "Be", "Be", "Be", "Be", "Be", "Te", "Te", "Te", "Te", "Te", "Be", "Be", "Be", "Be", "Be", "Te", "Te", "Te", "Te", "Te", "Be", "Be", "Be", "Be", "Be", "Te", "Te", "Te", "Te", "Te", "Be", "Be", "Be", "Be", "Be", "Te", "Te", "Te", "Te", "Te", "Be", "Be", "Be", "Be", "Be", "Te", "Te", "Te", "Te", "Te", "Be", "Be", "Be", "Be", "Be", "Te", "Te", "Te", "Be", "Te", "Te", "Be", "Be", "Be", "Be", "Te", "Be", "Be", "Te", "Be", "Te", "Be", "Te", "Be", "Te", "Be", "Be", "Te", "Be", "Te", "Be", "Te", "Be", "Te", "Te", "Te", "Te", "Te", "Zr", "Te", "Te", "Be", "Zr", "Zr", "Zr", "Zr", "Zr", "Zr", "Zr", "Be", "Zr", "Zr", "Zr", "Zr", "Ga", "Ga", "Ga", "Ga", "Ga", "Ga", "Ga", "Ga", "Zr", "Zr", "Zr", "Zr", "Zr", "Zr", "Zr", "Zr", "Zr", "Zr", "Zr", "Zr", "Zr", "Zr", "Zr", "Zr", "Ga", "Ga", "Ga", "Ga", "Ga", "Ga", "Ga", "Ga", "Zr", "Zr", "Zr", "Zr", "Zr", "Zr", "Zr", "Zr", "Zr", "Zr", "Zr", "Zr"], "cartesian_positions_angstrom": [[-4.54, 5.619, -15.994], [-19.539, 3.023, -16.017], [-14.561, 0.184, -15.882], [-9.532, 2.812, -15.839], [-2.037, 1.478, -15.308], [-2.023, 4.297, -15.256], [-17.073, 1.636, -15.165], [-12.055, 4.307, -15.025], [-7.015, 4.118, -15.073], [-7.011, 1.38, -15.075], [-17.064, 4.547, -15.102], [-12.047, 1.553, -14.951], [-9.582, 5.642, -14.39], [-19.536, 0.231, -14.46], [-14.547, 3.024, -14.382], [-4.503, 2.82, -14.428], [-18.039, 3.064, -12.97], [-5.909, 5.567, -12.939], [-1.382, 2.767, -12.98], [-2.714, 5.755, -13.004], [-13.147, 5.681, -12.806], [-10.991, 3.067, -12.66], [-16.21, 0.621, -12.76], [-8.113, 2.073, -12.58], [-10.731, 0.243, -12.03], [-8.49, 4.734, -11.765], [-19.962, 4.835, -11.825], [-15.429, 3.776, -11.705], [-4.097, 3.652, -11.688], [-11.883, 5.473, -10.193], [-13.914, 1.168, -10.069], [-17.907, 1.491, -10.12], [-1.969, 1.439, -10.105], [-4.071, 5.667, -10.141], [-6.154, 1.413, -10.074], [-10.104, 1.687, -10.006], [-15.958, 5.595, -9.831], [-19.935, 0.19, -9.71], [-8.165, 0.207, -9.679], [-13.946, 2.779, -8.039], [-2.058, 2.858, -8.017], [-5.987, 2.848, -8.001], [-17.955, 2.809, -8.004], [-12.002, 4.264, -8.041], [-4.024, 4.3, -8.047], [-10.051, 2.912, -7.868], [-19.987, 4.202, -7.98], [-15.979, 4.175, -7.938], [-8.03, 4.228, -7.941], [-14.008, 1.415, -6.004], [-10.006, 1.415, -6.004], [-6.004, 1.415, -6.004], [-2.001, 1.415, -6.004], [-18.011, 1.415, -6.004], [-12.007, 0.0, -6.004], [-8.005, 0.0, -6.004], [-4.002, 0.0, -6.004], [0.0, 0.0, -6.004], [-16.009, 0.0, -6.004], [-12.007, 4.245, -4.002], [-8.005, 4.245, -4.002], [-4.002, 4.245, -4.002], [-20.012, 4.245, -4.002], [-16.009, 4.245, -4.002], [-10.006, 2.83, -4.002], [-6.004, 2.83, -4.002], [-2.001, 2.83, -4.002], [-18.011, 2.83, -4.002], [-14.008, 2.83, -4.002], [-10.006, 1.415, -2.001], [-6.004, 1.415, -2.001], [-2.001, 1.415, -2.001], [-18.011, 1.415, -2.001], [-14.008, 1.415, -2.001], [-8.005, 0.0, -2.001], [-4.002, 0.0, -2.001], [0.0, 0.0, -2.001], [-16.009, 0.0, -2.001], [-12.007, 0.0, -2.001], [-8.005, 4.245, 0.0], [-4.002, 4.245, 0.0], [-20.012, 4.245, 0.0], [-16.009, 4.245, 0.0], [-12.007, 4.245, 0.0], [-6.004, 2.83, 0.0], [-2.001, 2.83, 0.0], [-18.011, 2.83, 0.0], [-14.008, 2.83, 0.0], [-10.006, 2.83, 0.0], [-6.004, 1.415, 2.001], [-2.001, 1.415, 2.001], [-18.011, 1.415, 2.001], [-14.008, 1.415, 2.001], [-10.006, 1.415, 2.001], [-4.002, 0.0, 2.001], [0.0, 0.0, 2.001], [-16.009, 0.0, 2.001], [-12.007, 0.0, 2.001], [-8.005, 0.0, 2.001], [-4.002, 4.245, 4.002], [-20.012, 4.245, 4.002], [-16.009, 4.245, 4.002], [-12.007, 4.245, 4.002], [-8.005, 4.245, 4.002], [-2.001, 2.83, 4.002], [-18.011, 2.83, 4.002], [-14.008, 2.83, 4.002], [-10.006, 2.83, 4.002], [-6.004, 2.83, 4.002], [-2.001, 1.415, 6.004], [-18.011, 1.415, 6.004], [-14.008, 1.415, 6.004], [-10.006, 1.415, 6.004], [-6.004, 1.415, 6.004], [0.0, 0.0, 6.004], [-16.009, 0.0, 6.004], [-12.007, 0.0, 6.004], [-8.005, 0.0, 6.004], [-4.002, 0.0, 6.004], [-0.026, 4.253, 7.999], [-15.986, 4.252, 8.002], [-4.026, 4.237, 8.027], [-18.014, 2.891, 7.89], [-11.984, 4.242, 8.054], [-8.012, 4.235, 8.074], [-2.03, 2.835, 7.978], [-13.981, 2.838, 7.977], [-6.02, 2.805, 8.019], [-9.998, 2.797, 8.039], [-18.012, 1.418, 9.791], [-0.04, 5.72, 9.961], [-15.978, 5.719, 9.963], [-2.045, 1.419, 9.971], [-4.019, 5.636, 10.04], [-13.971, 1.417, 9.968], [-12.001, 5.647, 10.078], [-6.018, 1.364, 10.037], [-8.012, 5.613, 10.128], [-10.005, 1.38, 10.096], [-18.014, 2.994, 11.566], [-13.968, 2.831, 11.916], [-0.078, 4.291, 11.967], [-2.05, 2.838, 11.93], [-15.925, 4.292, 11.974], [-5.871, 2.782, 11.98], [-3.982, 4.303, 12.119], [-10.134, 2.78, 12.088], [-12.042, 4.3, 12.187], [-7.974, 4.128, 12.201], [-18.002, 1.414, 13.331], [-1.831, 1.551, 14.002], [-14.163, 1.547, 13.988], [-18.011, 4.287, 14.094], [-5.552, 1.589, 14.135], [-10.552, 1.61, 14.236], [-8.312, 4.563, 14.601], [-5.702, 4.427, 14.809], [-14.647, 4.4, 15.059], [-1.32, 4.399, 15.147], [-10.961, 4.461, 15.194], [-8.054, 1.654, 15.656], [-19.527, 1.61, 15.693], [-16.449, 1.621, 15.674], [-3.675, 4.444, 16.298], [-3.128, 1.629, 16.583], [-12.765, 1.65, 16.556], [-17.978, 4.429, 16.89], [-7.971, 4.474, 17.066], [-5.448, 0.156, 17.525], [-5.462, 3.093, 17.525], [-10.321, 0.286, 17.573], [-10.317, 3.012, 17.589], [-15.24, 5.747, 17.563], [-15.233, 3.139, 17.583], [-0.642, 5.766, 17.648], [-0.64, 3.088, 17.666], [-12.766, 4.469, 18.216], [-17.944, 1.577, 18.484], [-7.889, 1.642, 18.667], [-2.954, 4.434, 18.682], [-9.457, 4.489, 20.004], [-4.506, 1.63, 19.902], [-19.521, 4.43, 19.94], [-14.408, 1.598, 19.824], [-11.384, 1.641, 19.869], [-6.355, 4.449, 20.018], [-1.463, 1.584, 19.958], [-16.403, 4.451, 19.868], [-7.891, 1.663, 21.504], [-2.958, 4.427, 21.504], [-17.947, 1.581, 21.349], [-12.885, 4.498, 21.328], [-10.432, 3.048, 22.227], [-5.407, 0.238, 22.301], [-0.43, 2.982, 22.257], [-15.406, 0.207, 22.148], [-10.409, 0.302, 22.241], [-5.402, 3.023, 22.322], [-0.451, 0.157, 22.265], [-15.41, 3.021, 22.122], [-12.92, 1.659, 22.97], [-7.916, 4.489, 23.103], [-2.93, 1.59, 23.128], [-17.936, 4.408, 22.998], [-9.438, 1.748, 24.574], [-4.445, 4.497, 24.642], [-19.449, 1.524, 24.543], [-14.445, 4.401, 24.438], [-11.401, 4.523, 24.488], [-6.404, 1.614, 24.62], [-1.399, 4.332, 24.606], [-16.403, 1.632, 24.439]]}, "structure_relaxed_in_r2scan": {"lattice_angstrom": [[0.0, 5.66, 0.0], [-20.012, 0.0, 0.0], [6.621, -1.264, 41.901]], "species": ["Zr", "Zr", "Zr", "Zr", "Ga", "Ga", "Ga", "Ga", "Ga", "Ga", "Ga", "Ga", "Zr", "Zr", "Zr", "Zr", "Zr", "Zr", "Zr", "Zr", "Zr", "Zr", "Zr", "Zr", "Be", "Te", "Te", "Te", "Te", "Be", "Te", "Te", "Te", "Be", "Te", "Te", "Be", "Be", "Be", "Be", "Be", "Be", "Be", "Te", "Te", "Be", "Te", "Te", "Te", "Te", "Te", "Te", "Te", "Te", "Be", "Be", "Be", "Be", "Be", "Te", "Te", "Te", "Te", "Te", "Be", "Be", "Be", "Be", "Be", "Te", "Te", "Te", "Te", "Te", "Be", "Be", "Be", "Be", "Be", "Te", "Te", "Te", "Te", "Te", "Be", "Be", "Be", "Be", "Be", "Te", "Te", "Te", "Te", "Te", "Be", "Be", "Be", "Be", "Be", "Te", "Te", "Te", "Te", "Te", "Be", "Be", "Be", "Be", "Be", "Te", "Te", "Te", "Te", "Te", "Be", "Be", "Be", "Be", "Be", "Te", "Te", "Te", "Be", "Te", "Te", "Be", "Be", "Be", "Be", "Te", "Be", "Be", "Te", "Be", "Te", "Be", "Te", "Be", "Te", "Be", "Be", "Te", "Be", "Te", "Be", "Te", "Be", "Te", "Te", "Te", "Te", "Te", "Zr", "Te", "Te", "Be", "Zr", "Zr", "Zr", "Zr", "Zr", "Zr", "Zr", "Be", "Zr", "Zr", "Zr", "Zr", "Ga", "Ga", "Ga", "Ga", "Ga", "Ga", "Ga", "Ga", "Zr", "Zr", "Zr", "Zr", "Zr", "Zr", "Zr", "Zr", "Zr", "Zr", "Zr", "Zr", "Zr", "Zr", "Zr", "Zr", "Ga", "Ga", "Ga", "Ga", "Ga", "Ga", "Ga", "Ga", "Zr", "Zr", "Zr", "Zr", "Zr", "Zr", "Zr", "Zr", "Zr", "Zr", "Zr", "Zr"], "cartesian_positions_angstrom": [[-4.515, 5.648, -15.989], [-19.492, 3.005, -15.965], [-14.484, 0.132, -15.915], [-9.502, 2.86, -15.886], [-2.006, 1.458, -15.315], [-2.013, 4.296, -15.296], [-17.018, 1.566, -15.129], [-12.017, 4.274, -15.061], [-6.976, 4.114, -15.071], [-6.984, 1.417, -15.071], [-16.997, 4.559, -15.064], [-12.016, 1.555, -14.991], [-9.577, 5.688, -14.385], [-19.539, 0.201, -14.461], [-14.492, 2.99, -14.4], [-4.436, 2.788, -14.398], [-18.056, 3.058, -12.985], [-5.864, 5.586, -12.978], [-1.407, 2.81, -12.999], [-2.659, 5.726, -12.998], [-13.136, 5.658, -12.859], [-10.962, 3.032, -12.667], [-16.082, 0.713, -12.636], [-8.084, 2.018, -12.54], [-10.723, 0.237, -12.047], [-8.463, 4.73, -11.828], [-19.937, 4.854, -11.808], [-15.372, 3.75, -11.723], [-4.104, 3.655, -11.661], [-11.91, 5.43, -10.239], [-13.955, 1.14, -10.111], [-17.928, 1.52, -10.082], [-1.983, 1.46, -10.104], [-4.079, 5.673, -10.159], [-6.172, 1.42, -10.052], [-10.133, 1.667, -9.979], [-16.008, 5.562, -9.87], [-19.949, 0.215, -9.711], [-8.186, 0.196, -9.723], [-13.967, 2.763, -8.065], [-2.059, 2.873, -8.026], [-6.006, 2.854, -8.015], [-17.962, 2.827, -7.997], [-12.022, 4.252, -8.047], [-4.033, 4.308, -8.038], [-10.058, 2.915, -7.877], [-19.998, 4.221, -7.969], [-15.983, 4.186, -7.94], [-8.047, 4.245, -7.946], [-14.008, 1.415, -6.004], [-10.006, 1.415, -6.004], [-6.004, 1.415, -6.004], [-2.001, 1.415, -6.004], [-18.011, 1.415, -6.004], [-12.007, 0.0, -6.004], [-8.005, 0.0, -6.004], [-4.002, 0.0, -6.004], [0.0, 0.0, -6.004], [-16.009, 0.0, -6.004], [-12.007, 4.245, -4.002], [-8.005, 4.245, -4.002], [-4.002, 4.245, -4.002], [-20.012, 4.245, -4.002], [-16.009, 4.245, -4.002], [-10.006, 2.83, -4.002], [-6.004, 2.83, -4.002], [-2.001, 2.83, -4.002], [-18.011, 2.83, -4.002], [-14.008, 2.83, -4.002], [-10.006, 1.415, -2.001], [-6.004, 1.415, -2.001], [-2.001, 1.415, -2.001], [-18.011, 1.415, -2.001], [-14.008, 1.415, -2.001], [-8.005, 0.0, -2.001], [-4.002, 0.0, -2.001], [0.0, 0.0, -2.001], [-16.009, 0.0, -2.001], [-12.007, 0.0, -2.001], [-8.005, 4.245, 0.0], [-4.002, 4.245, 0.0], [-20.012, 4.245, 0.0], [-16.009, 4.245, 0.0], [-12.007, 4.245, 0.0], [-6.004, 2.83, 0.0], [-2.001, 2.83, 0.0], [-18.011, 2.83, 0.0], [-14.008, 2.83, 0.0], [-10.006, 2.83, 0.0], [-6.004, 1.415, 2.001], [-2.001, 1.415, 2.001], [-18.011, 1.415, 2.001], [-14.008, 1.415, 2.001], [-10.006, 1.415, 2.001], [-4.002, 0.0, 2.001], [0.0, 0.0, 2.001], [-16.009, 0.0, 2.001], [-12.007, 0.0, 2.001], [-8.005, 0.0, 2.001], [-4.002, 4.245, 4.002], [-20.012, 4.245, 4.002], [-16.009, 4.245, 4.002], [-12.007, 4.245, 4.002], [-8.005, 4.245, 4.002], [-2.001, 2.83, 4.002], [-18.011, 2.83, 4.002], [-14.008, 2.83, 4.002], [-10.006, 2.83, 4.002], [-6.004, 2.83, 4.002], [-2.001, 1.415, 6.004], [-18.011, 1.415, 6.004], [-14.008, 1.415, 6.004], [-10.006, 1.415, 6.004], [-6.004, 1.415, 6.004], [0.0, 0.0, 6.004], [-16.009, 0.0, 6.004], [-12.007, 0.0, 6.004], [-8.005, 0.0, 6.004], [-4.002, 0.0, 6.004], [-0.034, 4.251, 7.995], [-16.003, 4.252, 7.99], [-4.033, 4.238, 8.024], [-18.025, 2.882, 7.912], [-11.999, 4.243, 8.038], [-8.023, 4.24, 8.058], [-2.038, 2.833, 8.001], [-13.994, 2.842, 7.987], [-6.03, 2.809, 8.026], [-10.011, 2.804, 8.042], [-18.037, 1.421, 9.815], [-0.054, 5.708, 9.971], [-16.004, 5.716, 9.959], [-2.061, 1.414, 9.994], [-4.038, 5.63, 10.059], [-13.997, 1.417, 9.966], [-12.032, 5.636, 10.077], [-6.04, 1.372, 10.027], [-8.046, 5.628, 10.119], [-10.046, 1.384, 10.073], [-18.04, 2.974, 11.609], [-14.011, 2.818, 11.929], [-0.089, 4.288, 11.976], [-2.054, 2.818, 11.972], [-15.967, 4.288, 11.95], [-5.965, 2.794, 11.974], [-4.014, 4.272, 12.111], [-10.179, 2.782, 12.07], [-12.089, 4.299, 12.174], [-8.063, 4.144, 12.161], [-17.993, 1.406, 13.375], [-1.803, 1.573, 14.113], [-14.188, 1.545, 14.019], [-18.011, 4.279, 14.168], [-5.667, 1.6, 14.088], [-10.563, 1.629, 14.251], [-8.262, 4.526, 14.622], [-5.696, 4.442, 14.832], [-14.659, 4.403, 15.038], [-1.247, 4.416, 15.2], [-10.919, 4.471, 15.242], [-8.068, 1.654, 15.712], [-19.47, 1.631, 15.766], [-16.443, 1.652, 15.737], [-3.703, 4.442, 16.345], [-3.052, 1.647, 16.737], [-12.756, 1.669, 16.571], [-17.947, 4.448, 16.931], [-7.962, 4.482, 17.086], [-5.449, 0.202, 17.518], [-5.459, 3.078, 17.523], [-10.314, 0.335, 17.587], [-10.308, 2.981, 17.598], [-15.182, 5.741, 17.562], [-15.183, 3.179, 17.591], [-0.587, 5.754, 17.702], [-0.585, 3.136, 17.718], [-12.707, 4.486, 18.304], [-17.923, 1.59, 18.534], [-7.885, 1.662, 18.686], [-2.948, 4.455, 18.684], [-9.484, 4.497, 19.96], [-4.514, 1.644, 19.858], [-19.49, 4.441, 19.984], [-14.361, 1.621, 19.773], [-11.378, 1.659, 19.867], [-6.365, 4.467, 19.985], [-1.437, 1.611, 19.932], [-16.335, 4.466, 19.892], [-7.882, 1.658, 21.453], [-2.918, 4.436, 21.451], [-17.921, 1.602, 21.318], [-12.862, 4.498, 21.311], [-10.407, 3.041, 22.2], [-5.39, 0.215, 22.235], [-0.425, 2.987, 22.221], [-15.37, 0.253, 22.096], [-10.393, 0.322, 22.213], [-5.389, 3.062, 22.245], [-0.437, 0.186, 22.225], [-15.369, 2.998, 22.081], [-12.902, 1.663, 23.002], [-7.919, 4.493, 23.07], [-2.919, 1.605, 23.09], [-17.905, 4.423, 22.978], [-9.427, 1.745, 24.538], [-4.415, 4.483, 24.574], [-19.456, 1.541, 24.472], [-14.44, 4.439, 24.354], [-11.347, 4.532, 24.426], [-6.369, 1.635, 24.49], [-1.362, 4.37, 24.549], [-16.391, 1.617, 24.359]]}}, {"contact_face": "(101)", "contact_strains_percent": [3.6, -5.5], "area_angstrom2": 113.3, "formula": "Be64Ga20Te71Zr47", "electron_barrier_eV": 1.01, "hole_barrier_eV": 1.4, "interface_energy_J_per_m2": 0.35, "k_mesh": [6, 2, 1], "largest_force_eV_per_angstrom": 0.119, "relaxation_settled": true, "thickest_mixed_layer_angstrom": 2.3, "contact_atoms": 67, "contact_atoms_over_3.6_angstrom_from_the_semiconductors": 32, "structure_from_the_learned_potential": {"lattice_angstrom": [[0.0, 5.66, 0.0], [-20.012, 0.0, 0.0], [6.318, 0.535, 39.875]], "species": ["Zr", "Zr", "Zr", "Ga", "Ga", "Ga", "Zr", "Ga", "Zr", "Zr", "Be", "Zr", "Zr", "Te", "Te", "Zr", "Be", "Zr", "Zr", "Te", "Te", "Te", "Te", "Te", "Te", "Te", "Be", "Be", "Te", "Be", "Te", "Be", "Be", "Te", "Te", "Te", "Be", "Be", "Be", "Te", "Be", "Te", "Be", "Be", "Be", "Be", "Be", "Be", "Te", "Te", "Te", "Te", "Te", "Te", "Te", "Te", "Te", "Te", "Be", "Be", "Be", "Be", "Be", "Te", "Te", "Te", "Te", "Te", "Be", "Be", "Be", "Be", "Be", "Te", "Te", "Te", "Te", "Te", "Be", "Be", "Be", "Be", "Be", "Te", "Te", "Te", "Te", "Te", "Be", "Be", "Be", "Be", "Be", "Te", "Te", "Te", "Te", "Te", "Be", "Be", "Be", "Be", "Be", "Te", "Te", "Te", "Te", "Te", "Be", "Be", "Be", "Be", "Be", "Te", "Te", "Te", "Te", "Te", "Be", "Be", "Be", "Be", "Be", "Te", "Te", "Te", "Te", "Te", "Be", "Be", "Be", "Be", "Be", "Be", "Te", "Be", "Be", "Be", "Be", "Te", "Te", "Te", "Te", "Te", "Te", "Te", "Be", "Te", "Zr", "Zr", "Te", "Be", "Zr", "Zr", "Zr", "Zr", "Zr", "Zr", "Ga", "Ga", "Ga", "Ga", "Zr", "Zr", "Zr", "Zr", "Zr", "Zr", "Zr", "Zr", "Ga", "Ga", "Ga", "Ga", "Zr", "Zr", "Zr", "Zr", "Zr", "Zr", "Zr", "Zr", "Ga", "Ga", "Ga", "Ga", "Zr", "Zr", "Zr", "Zr", "Zr", "Zr", "Zr", "Zr", "Ga", "Ga", "Ga", "Ga", "Zr", "Zr", "Zr", "Zr"], "cartesian_positions_angstrom": [[-6.332, 0.052, -17.728], [-1.528, 4.951, -17.358], [-11.094, 2.341, -16.881], [-0.978, 2.227, -17.007], [-6.576, 2.792, -17.284], [-15.731, 0.483, -16.641], [-16.401, 3.413, -16.731], [-10.426, 5.222, -16.774], [-18.524, 0.553, -16.402], [-13.153, 5.037, -16.205], [-8.35, 4.121, -16.598], [-3.748, 1.758, -16.536], [-8.149, 1.2, -15.65], [-4.078, 4.59, -16.006], [-13.712, 2.29, -15.395], [-19.494, 3.651, -15.06], [-16.801, 5.136, -14.538], [-6.57, 4.2, -14.593], [-9.773, 4.247, -14.315], [-17.272, 1.955, -14.177], [-1.0, 0.827, -14.733], [-10.418, 1.473, -13.9], [-5.751, 1.453, -13.929], [-16.013, 4.447, -12.104], [-19.995, 4.175, -12.083], [-12.02, 4.322, -12.08], [-2.031, 3.052, -11.607], [-17.918, 2.909, -11.953], [-3.997, 4.276, -12.071], [-10.09, 2.819, -11.836], [-7.987, 4.165, -11.933], [-5.898, 2.769, -11.874], [-14.037, 3.172, -11.679], [-17.999, 1.43, -10.041], [-2.005, 1.333, -10.0], [-14.009, 1.456, -10.03], [-19.972, 5.657, -10.048], [-16.014, 5.725, -10.012], [-12.006, 5.676, -10.018], [-10.007, 1.379, -9.947], [-4.027, 5.588, -10.004], [-5.99, 1.364, -9.94], [-7.992, 5.668, -9.96], [-18.008, 2.834, -8.002], [-1.988, 2.81, -7.993], [-14.013, 2.849, -7.979], [-5.996, 2.821, -7.97], [-10.016, 2.842, -7.966], [-16.009, 4.262, -8.038], [-20.002, 4.244, -8.039], [-12.017, 4.256, -8.022], [-3.992, 4.215, -7.999], [-8.003, 4.227, -7.999], [-14.008, 1.415, -6.004], [-10.006, 1.415, -6.004], [-6.004, 1.415, -6.004], [-2.001, 1.415, -6.004], [-18.011, 1.415, -6.004], [-12.007, 0.0, -6.004], [-8.005, 0.0, -6.004], [-4.002, 0.0, -6.004], [0.0, 0.0, -6.004], [-16.009, 0.0, -6.004], [-12.007, 4.245, -4.002], [-8.005, 4.245, -4.002], [-4.002, 4.245, -4.002], [-20.012, 4.245, -4.002], [-16.009, 4.245, -4.002], [-10.006, 2.83, -4.002], [-6.004, 2.83, -4.002], [-2.001, 2.83, -4.002], [-18.011, 2.83, -4.002], [-14.008, 2.83, -4.002], [-10.006, 1.415, -2.001], [-6.004, 1.415, -2.001], [-2.001, 1.415, -2.001], [-18.011, 1.415, -2.001], [-14.008, 1.415, -2.001], [-8.005, 0.0, -2.001], [-4.002, 0.0, -2.001], [0.0, 0.0, -2.001], [-16.009, 0.0, -2.001], [-12.007, 0.0, -2.001], [-8.005, 4.245, 0.0], [-4.002, 4.245, 0.0], [-20.012, 4.245, 0.0], [-16.009, 4.245, 0.0], [-12.007, 4.245, 0.0], [-6.004, 2.83, 0.0], [-2.001, 2.83, 0.0], [-18.011, 2.83, 0.0], [-14.008, 2.83, 0.0], [-10.006, 2.83, 0.0], [-6.004, 1.415, 2.001], [-2.001, 1.415, 2.001], [-18.011, 1.415, 2.001], [-14.008, 1.415, 2.001], [-10.006, 1.415, 2.001], [-4.002, 0.0, 2.001], [0.0, 0.0, 2.001], [-16.009, 0.0, 2.001], [-12.007, 0.0, 2.001], [-8.005, 0.0, 2.001], [-4.002, 4.245, 4.002], [-20.012, 4.245, 4.002], [-16.009, 4.245, 4.002], [-12.007, 4.245, 4.002], [-8.005, 4.245, 4.002], [-2.001, 2.83, 4.002], [-18.011, 2.83, 4.002], [-14.008, 2.83, 4.002], [-10.006, 2.83, 4.002], [-6.004, 2.83, 4.002], [-2.001, 1.415, 6.004], [-18.011, 1.415, 6.004], [-14.008, 1.415, 6.004], [-10.006, 1.415, 6.004], [-6.004, 1.415, 6.004], [0.0, 0.0, 6.004], [-16.009, 0.0, 6.004], [-12.007, 0.0, 6.004], [-8.005, 0.0, 6.004], [-4.002, 0.0, 6.004], [-15.989, 4.211, 7.968], [-12.024, 4.253, 7.995], [-0.036, 4.228, 7.979], [-3.998, 4.214, 8.043], [-7.99, 4.231, 8.066], [-10.016, 2.866, 7.941], [-18.036, 2.883, 7.914], [-13.984, 2.834, 7.964], [-2.014, 2.788, 8.036], [-5.999, 2.828, 8.035], [-16.064, 5.704, 9.83], [-10.041, 1.432, 9.884], [-12.02, 5.678, 9.96], [-19.984, 5.682, 9.906], [-8.058, 5.746, 9.978], [-3.921, 5.634, 9.982], [-17.999, 1.44, 9.846], [-14.04, 1.444, 10.058], [-1.961, 1.432, 10.119], [-5.989, 1.402, 10.143], [-11.85, 3.988, 11.918], [-16.11, 4.57, 12.059], [-19.724, 4.284, 11.948], [-14.182, 2.962, 12.258], [-3.803, 4.368, 12.248], [-9.385, 2.572, 12.558], [-4.009, 1.564, 12.404], [-8.356, 5.339, 12.522], [-6.719, 1.774, 12.733], [-18.78, 1.575, 12.67], [-13.565, 0.328, 12.903], [-6.213, 4.112, 14.127], [-1.435, 2.903, 13.878], [-15.977, 1.6, 14.073], [-10.802, 5.6, 14.343], [-0.545, 0.131, 14.244], [-5.471, 1.298, 14.589], [-15.159, 4.373, 14.652], [-10.247, 2.778, 14.998], [-18.06, 4.288, 14.504], [-12.922, 2.839, 14.699], [-8.08, 1.223, 15.224], [-3.197, 5.51, 14.951], [-3.741, 2.879, 16.098], [-18.636, 1.563, 15.819], [-13.529, 0.258, 16.21], [-8.631, 4.338, 16.664], [-6.369, 2.741, 16.779], [-1.382, 1.396, 16.39], [-16.37, 5.668, 16.467], [-11.394, 4.218, 16.804], [-5.652, 5.546, 17.089], [-0.657, 4.196, 16.674], [-15.558, 2.833, 16.946], [-10.551, 1.381, 17.343], [-3.127, 5.53, 18.28], [-18.135, 4.088, 18.089], [-13.09, 2.744, 18.496], [-8.032, 1.347, 18.671], [-7.292, 4.215, 19.096], [-2.375, 2.634, 18.449], [-17.384, 1.297, 18.483], [-12.345, 5.579, 18.933], [-4.97, 2.753, 19.35], [-0.08, 1.082, 18.849], [-15.103, 5.415, 19.096], [-10.057, 4.036, 19.488], [-5.56, 0.159, 20.714], [-0.736, 4.13, 19.969], [-15.758, 2.733, 20.324], [-10.634, 1.467, 20.746], [-8.297, 5.468, 21.271], [-3.28, 4.293, 21.048], [-18.495, 2.55, 20.738], [-13.434, 1.291, 20.964], [-7.538, 2.647, 21.468], [-2.53, 1.421, 21.096], [-17.712, 5.329, 20.868], [-12.64, 4.112, 21.474]]}, "structure_relaxed_in_r2scan": {"lattice_angstrom": [[0.0, 5.66, 0.0], [-20.012, 0.0, 0.0], [6.285, 0.576, 39.853]], "species": ["Zr", "Zr", "Zr", "Ga", "Ga", "Ga", "Zr", "Ga", "Zr", "Zr", "Be", "Zr", "Zr", "Te", "Te", "Zr", "Be", "Zr", "Zr", "Te", "Te", "Te", "Te", "Te", "Te", "Te", "Be", "Be", "Te", "Be", "Te", "Be", "Be", "Te", "Te", "Te", "Be", "Be", "Be", "Te", "Be", "Te", "Be", "Be", "Be", "Be", "Be", "Be", "Te", "Te", "Te", "Te", "Te", "Te", "Te", "Te", "Te", "Te", "Be", "Be", "Be", "Be", "Be", "Te", "Te", "Te", "Te", "Te", "Be", "Be", "Be", "Be", "Be", "Te", "Te", "Te", "Te", "Te", "Be", "Be", "Be", "Be", "Be", "Te", "Te", "Te", "Te", "Te", "Be", "Be", "Be", "Be", "Be", "Te", "Te", "Te", "Te", "Te", "Be", "Be", "Be", "Be", "Be", "Te", "Te", "Te", "Te", "Te", "Be", "Be", "Be", "Be", "Be", "Te", "Te", "Te", "Te", "Te", "Be", "Be", "Be", "Be", "Be", "Te", "Te", "Te", "Te", "Te", "Be", "Be", "Be", "Be", "Be", "Be", "Te", "Be", "Be", "Be", "Be", "Te", "Te", "Te", "Te", "Te", "Te", "Te", "Be", "Te", "Zr", "Zr", "Te", "Be", "Zr", "Zr", "Zr", "Zr", "Zr", "Zr", "Ga", "Ga", "Ga", "Ga", "Zr", "Zr", "Zr", "Zr", "Zr", "Zr", "Zr", "Zr", "Ga", "Ga", "Ga", "Ga", "Zr", "Zr", "Zr", "Zr", "Zr", "Zr", "Zr", "Zr", "Ga", "Ga", "Ga", "Ga", "Zr", "Zr", "Zr", "Zr", "Zr", "Zr", "Zr", "Zr", "Ga", "Ga", "Ga", "Ga", "Zr", "Zr", "Zr", "Zr"], "cartesian_positions_angstrom": [[-6.318, 0.039, -17.703], [-1.554, 4.977, -17.393], [-11.091, 2.366, -16.887], [-0.941, 2.258, -17.022], [-6.49, 2.777, -17.25], [-15.72, 0.477, -16.576], [-16.425, 3.427, -16.752], [-10.411, 5.242, -16.8], [-18.548, 0.597, -16.401], [-13.127, 4.993, -16.178], [-8.35, 4.093, -16.69], [-3.658, 1.881, -16.514], [-8.176, 1.234, -15.668], [-4.114, 4.707, -16.012], [-13.71, 2.242, -15.377], [-19.456, 3.673, -15.1], [-16.94, 5.094, -14.568], [-6.582, 4.228, -14.554], [-9.753, 4.249, -14.362], [-17.256, 1.984, -14.164], [-1.056, 0.854, -14.76], [-10.421, 1.448, -13.886], [-5.763, 1.465, -13.916], [-16.024, 4.453, -12.095], [-19.993, 4.176, -12.064], [-12.03, 4.319, -12.073], [-2.028, 3.063, -11.603], [-17.919, 2.918, -11.962], [-4.01, 4.265, -12.056], [-10.102, 2.826, -11.878], [-7.999, 4.174, -11.928], [-5.926, 2.764, -11.882], [-14.049, 3.169, -11.689], [-17.998, 1.43, -10.03], [-2.002, 1.337, -9.99], [-14.013, 1.454, -10.016], [-19.969, 5.65, -10.06], [-16.014, 5.721, -10.017], [-12.003, 5.669, -10.033], [-10.012, 1.393, -9.959], [-4.026, 5.589, -10.014], [-5.992, 1.368, -9.931], [-7.999, 5.669, -9.98], [-18.008, 2.833, -8.017], [-1.99, 2.814, -8.003], [-14.01, 2.851, -7.992], [-5.999, 2.821, -7.984], [-10.014, 2.837, -7.989], [-16.008, 4.262, -8.025], [-20.004, 4.246, -8.026], [-12.016, 4.259, -8.01], [-3.993, 4.22, -7.988], [-8.006, 4.234, -7.992], [-14.008, 1.415, -6.004], [-10.006, 1.415, -6.004], [-6.004, 1.415, -6.004], [-2.001, 1.415, -6.004], [-18.011, 1.415, -6.004], [-12.007, 0.0, -6.004], [-8.005, 0.0, -6.004], [-4.002, 0.0, -6.004], [0.0, 0.0, -6.004], [-16.009, 0.0, -6.004], [-12.007, 4.245, -4.002], [-8.005, 4.245, -4.002], [-4.002, 4.245, -4.002], [-20.012, 4.245, -4.002], [-16.009, 4.245, -4.002], [-10.006, 2.83, -4.002], [-6.004, 2.83, -4.002], [-2.001, 2.83, -4.002], [-18.011, 2.83, -4.002], [-14.008, 2.83, -4.002], [-10.006, 1.415, -2.001], [-6.004, 1.415, -2.001], [-2.001, 1.415, -2.001], [-18.011, 1.415, -2.001], [-14.008, 1.415, -2.001], [-8.005, 0.0, -2.001], [-4.002, 0.0, -2.001], [0.0, 0.0, -2.001], [-16.009, 0.0, -2.001], [-12.007, 0.0, -2.001], [-8.005, 4.245, 0.0], [-4.002, 4.245, 0.0], [-20.012, 4.245, 0.0], [-16.009, 4.245, 0.0], [-12.007, 4.245, 0.0], [-6.004, 2.83, 0.0], [-2.001, 2.83, 0.0], [-18.011, 2.83, 0.0], [-14.008, 2.83, 0.0], [-10.006, 2.83, 0.0], [-6.004, 1.415, 2.001], [-2.001, 1.415, 2.001], [-18.011, 1.415, 2.001], [-14.008, 1.415, 2.001], [-10.006, 1.415, 2.001], [-4.002, 0.0, 2.001], [0.0, 0.0, 2.001], [-16.009, 0.0, 2.001], [-12.007, 0.0, 2.001], [-8.005, 0.0, 2.001], [-4.002, 4.245, 4.002], [-20.012, 4.245, 4.002], [-16.009, 4.245, 4.002], [-12.007, 4.245, 4.002], [-8.005, 4.245, 4.002], [-2.001, 2.83, 4.002], [-18.011, 2.83, 4.002], [-14.008, 2.83, 4.002], [-10.006, 2.83, 4.002], [-6.004, 2.83, 4.002], [-2.001, 1.415, 6.004], [-18.011, 1.415, 6.004], [-14.008, 1.415, 6.004], [-10.006, 1.415, 6.004], [-6.004, 1.415, 6.004], [0.0, 0.0, 6.004], [-16.009, 0.0, 6.004], [-12.007, 0.0, 6.004], [-8.005, 0.0, 6.004], [-4.002, 0.0, 6.004], [-15.989, 4.224, 7.976], [-12.022, 4.261, 7.977], [-0.028, 4.225, 7.97], [-3.993, 4.228, 8.026], [-7.985, 4.243, 8.057], [-10.012, 2.874, 7.961], [-18.028, 2.881, 7.941], [-13.982, 2.84, 7.98], [-2.014, 2.782, 8.049], [-5.988, 2.831, 8.037], [-16.035, 5.731, 9.857], [-10.031, 1.431, 9.882], [-12.016, 5.677, 9.968], [-19.97, 5.647, 9.924], [-8.023, 5.78, 9.981], [-3.928, 5.654, 9.978], [-17.996, 1.43, 9.856], [-14.03, 1.466, 10.05], [-1.955, 1.413, 10.097], [-5.964, 1.445, 10.093], [-11.86, 4.002, 11.88], [-16.085, 4.684, 12.116], [-19.684, 4.224, 11.949], [-14.153, 3.032, 12.346], [-3.902, 4.387, 12.217], [-9.424, 2.562, 12.599], [-4.016, 1.602, 12.465], [-8.327, 5.302, 12.467], [-6.746, 1.71, 12.75], [-18.778, 1.484, 12.7], [-13.474, 0.372, 12.976], [-6.276, 4.011, 14.131], [-1.401, 2.862, 13.914], [-15.981, 1.574, 14.069], [-10.798, 5.564, 14.337], [-0.535, 0.092, 14.282], [-5.48, 1.24, 14.635], [-15.117, 4.361, 14.678], [-10.208, 2.762, 15.055], [-18.03, 4.26, 14.538], [-12.865, 2.862, 14.77], [-8.094, 1.16, 15.211], [-3.189, 5.467, 14.893], [-3.733, 2.813, 16.074], [-18.646, 1.526, 15.835], [-13.486, 0.251, 16.232], [-8.589, 4.287, 16.689], [-6.372, 2.667, 16.745], [-1.389, 1.364, 16.408], [-16.356, 5.649, 16.46], [-11.354, 4.21, 16.828], [-5.657, 5.485, 17.048], [-0.682, 4.211, 16.707], [-15.558, 2.8, 16.921], [-10.53, 1.348, 17.37], [-3.144, 5.588, 18.264], [-18.165, 4.098, 18.064], [-13.098, 2.745, 18.48], [-8.062, 1.364, 18.695], [-7.296, 4.223, 19.102], [-2.38, 2.696, 18.442], [-17.403, 1.291, 18.45], [-12.348, 5.577, 18.964], [-4.988, 2.751, 19.266], [-0.09, 1.174, 18.882], [-15.112, 5.448, 19.093], [-10.033, 4.053, 19.467], [-5.629, 0.165, 20.723], [-0.787, 4.188, 19.998], [-15.822, 2.761, 20.334], [-10.66, 1.484, 20.798], [-8.332, 5.531, 21.282], [-3.347, 4.311, 20.993], [-18.532, 2.643, 20.756], [-13.455, 1.319, 20.916], [-7.509, 2.73, 21.473], [-2.55, 1.416, 21.035], [-17.707, 5.404, 20.831], [-12.652, 4.164, 21.463]]}}, {"contact_face": "(110)", "contact_strains_percent": [6.2, 3.5], "area_angstrom2": 113.3, "formula": "Be63Ga24Te69Zr55", "electron_barrier_eV": 1.1, "hole_barrier_eV": 1.31, "interface_energy_J_per_m2": 0.37, "rough_electron_barriers_at_the_semiconductors_upper_and_lower_faces_from_the_field_in_its_middle_eV": [1.17, 1.02], "k_mesh": [6, 2, 1], "largest_force_eV_per_angstrom": 0.1, "relaxation_settled": true, "thickest_mixed_layer_angstrom": 0.4, "contact_atoms": 79, "contact_atoms_over_3.6_angstrom_from_the_semiconductors": 52, "structure_from_the_learned_potential": {"lattice_angstrom": [[0.0, 5.66, 0.0], [-20.012, 0.0, 0.0], [-1.899, 1.2, 41.593]], "species": ["Zr", "Zr", "Zr", "Zr", "Ga", "Ga", "Ga", "Ga", "Ga", "Ga", "Ga", "Ga", "Zr", "Zr", "Zr", "Zr", "Zr", "Zr", "Zr", "Zr", "Zr", "Zr", "Zr", "Zr", "Be", "Be", "Te", "Te", "Te", "Te", "Be", "Te", "Te", "Te", "Be", "Te", "Te", "Be", "Be", "Be", "Be", "Be", "Be", "Be", "Te", "Be", "Te", "Te", "Te", "Te", "Te", "Te", "Te", "Te", "Te", "Be", "Be", "Be", "Be", "Be", "Te", "Te", "Te", "Te", "Te", "Be", "Be", "Be", "Be", "Be", "Te", "Te", "Te", "Te", "Te", "Be", "Be", "Be", "Be", "Be", "Te", "Te", "Te", "Te", "Te", "Be", "Be", "Be", "Be", "Be", "Te", "Te", "Te", "Te", "Te", "Be", "Be", "Be", "Be", "Be", "Te", "Te", "Te", "Te", "Te", "Be", "Be", "Be", "Be", "Be", "Te", "Te", "Te", "Te", "Te", "Be", "Be", "Be", "Be", "Be", "Te", "Te", "Te", "Te", "Te", "Be", "Be", "Be", "Be", "Be", "Be", "Te", "Be", "Te", "Be", "Be", "Be", "Te", "Te", "Te", "Be", "Be", "Te", "Be", "Te", "Be", "Te", "Be", "Te", "Te", "Te", "Te", "Te", "Te", "Be", "Zr", "Zr", "Zr", "Zr", "Zr", "Zr", "Te", "Zr", "Zr", "Zr", "Zr", "Zr", "Ga", "Ga", "Ga", "Ga", "Ga", "Ga", "Ga", "Ga", "Zr", "Zr", "Zr", "Zr", "Zr", "Zr", "Zr", "Zr", "Zr", "Zr", "Zr", "Zr", "Zr", "Zr", "Zr", "Zr", "Ga", "Ga", "Ga", "Ga", "Ga", "Ga", "Ga", "Ga", "Zr", "Zr", "Zr", "Zr", "Zr", "Zr", "Zr", "Zr", "Zr", "Zr", "Zr", "Zr"], "cartesian_positions_angstrom": [[-11.978, 1.49, -16.05], [-1.971, 1.45, -16.145], [-6.893, 4.437, -16.069], [-17.063, 4.174, -16.093], [-1.964, 4.266, -15.364], [-19.575, 5.623, -15.333], [-4.377, 2.974, -15.27], [-9.376, 5.87, -15.147], [-12.011, 4.277, -15.109], [-6.972, 1.581, -15.13], [-16.948, 1.398, -15.123], [-14.513, 2.808, -15.09], [-4.428, 5.84, -14.538], [-9.521, 2.984, -14.436], [-14.382, 5.696, -14.442], [-19.517, 2.765, -14.5], [-17.966, 5.348, -13.184], [-6.032, 3.199, -13.103], [-1.34, 5.79, -13.132], [-2.518, 2.73, -13.055], [-10.973, 5.694, -12.852], [-13.007, 2.983, -12.656], [-8.025, 0.981, -12.514], [-15.955, 1.883, -12.464], [-10.45, 2.6, -12.006], [-13.366, 0.205, -12.005], [-15.522, 4.615, -11.842], [-4.01, 4.781, -11.874], [-8.462, 3.928, -11.744], [-19.91, 3.738, -11.753], [-12.13, 5.399, -10.236], [-6.026, 1.529, -10.108], [-2.002, 1.442, -10.126], [-17.912, 1.387, -10.072], [-19.966, 5.65, -10.082], [-10.1, 1.202, -10.04], [-13.942, 1.63, -10.005], [-7.954, 5.692, -9.791], [-15.898, 0.152, -9.756], [-4.031, 0.168, -9.762], [-18.015, 2.825, -8.009], [-1.946, 2.848, -8.017], [-10.071, 2.816, -7.985], [-6.029, 2.824, -7.998], [-12.018, 4.257, -8.05], [-13.976, 2.895, -7.882], [-19.988, 4.274, -8.029], [-4.007, 4.218, -7.987], [-8.027, 4.193, -7.952], [-15.985, 4.224, -7.96], [-14.008, 1.415, -6.004], [-10.006, 1.415, -6.004], [-6.004, 1.415, -6.004], [-2.001, 1.415, -6.004], [-18.011, 1.415, -6.004], [-12.007, 0.0, -6.004], [-8.005, 0.0, -6.004], [-4.002, 0.0, -6.004], [0.0, 0.0, -6.004], [-16.009, 0.0, -6.004], [-12.007, 4.245, -4.002], [-8.005, 4.245, -4.002], [-4.002, 4.245, -4.002], [-20.012, 4.245, -4.002], [-16.009, 4.245, -4.002], [-10.006, 2.83, -4.002], [-6.004, 2.83, -4.002], [-2.001, 2.83, -4.002], [-18.011, 2.83, -4.002], [-14.008, 2.83, -4.002], [-10.006, 1.415, -2.001], [-6.004, 1.415, -2.001], [-2.001, 1.415, -2.001], [-18.011, 1.415, -2.001], [-14.008, 1.415, -2.001], [-8.005, 0.0, -2.001], [-4.002, 0.0, -2.001], [0.0, 0.0, -2.001], [-16.009, 0.0, -2.001], [-12.007, 0.0, -2.001], [-8.005, 4.245, 0.0], [-4.002, 4.245, 0.0], [-20.012, 4.245, 0.0], [-16.009, 4.245, 0.0], [-12.007, 4.245, 0.0], [-6.004, 2.83, 0.0], [-2.001, 2.83, 0.0], [-18.011, 2.83, 0.0], [-14.008, 2.83, 0.0], [-10.006, 2.83, 0.0], [-6.004, 1.415, 2.001], [-2.001, 1.415, 2.001], [-18.011, 1.415, 2.001], [-14.008, 1.415, 2.001], [-10.006, 1.415, 2.001], [-4.002, 0.0, 2.001], [0.0, 0.0, 2.001], [-16.009, 0.0, 2.001], [-12.007, 0.0, 2.001], [-8.005, 0.0, 2.001], [-4.002, 4.245, 4.002], [-20.012, 4.245, 4.002], [-16.009, 4.245, 4.002], [-12.007, 4.245, 4.002], [-8.005, 4.245, 4.002], [-2.001, 2.83, 4.002], [-18.011, 2.83, 4.002], [-14.008, 2.83, 4.002], [-10.006, 2.83, 4.002], [-6.004, 2.83, 4.002], [-2.001, 1.415, 6.004], [-18.011, 1.415, 6.004], [-14.008, 1.415, 6.004], [-10.006, 1.415, 6.004], [-6.004, 1.415, 6.004], [0.0, 0.0, 6.004], [-16.009, 0.0, 6.004], [-12.007, 0.0, 6.004], [-8.005, 0.0, 6.004], [-4.002, 0.0, 6.004], [-4.017, 4.229, 7.991], [-7.995, 4.262, 8.008], [-19.997, 4.24, 8.024], [-12.019, 4.226, 8.032], [-16.019, 4.238, 8.061], [-1.992, 2.852, 7.944], [-10.002, 2.848, 7.966], [-18.013, 2.812, 8.0], [-14.021, 2.803, 8.001], [-6.017, 2.822, 8.014], [-4.04, 5.75, 9.878], [-2.006, 1.372, 9.871], [-7.96, 5.716, 9.972], [-10.007, 1.402, 9.932], [-11.963, 5.65, 10.017], [-0.012, 5.628, 10.035], [-16.07, 5.652, 10.072], [-14.01, 1.352, 10.001], [-18.044, 1.415, 10.034], [-5.977, 1.478, 10.091], [-2.161, 2.886, 11.684], [-13.974, 2.956, 11.784], [-7.974, 4.158, 11.891], [-9.961, 2.814, 11.895], [-3.962, 4.465, 11.95], [-18.119, 2.804, 12.074], [-0.183, 4.156, 12.106], [-5.907, 2.985, 12.118], [-11.955, 4.278, 12.148], [-16.021, 4.211, 12.178], [-9.612, 1.01, 13.6], [-18.271, 0.856, 13.675], [-2.676, 1.771, 13.722], [-13.895, 1.804, 13.862], [-4.955, 3.934, 14.186], [-7.491, 3.001, 14.566], [-2.18, 4.767, 14.599], [-15.729, 5.634, 15.029], [-16.652, 2.782, 15.026], [-12.089, 5.613, 15.025], [-0.217, 2.482, 15.073], [-6.292, 0.406, 14.948], [-10.935, 3.01, 15.054], [-9.0, 5.573, 16.292], [-3.996, 2.422, 16.209], [-18.78, 5.514, 16.386], [-13.842, 2.876, 16.567], [-1.46, 0.923, 16.987], [-8.895, 2.772, 17.07], [-3.812, 5.206, 16.961], [-13.851, 5.653, 17.246], [-18.605, 2.777, 17.192], [-6.433, 3.896, 17.102], [-11.381, 1.406, 17.28], [-16.32, 4.223, 17.347], [-1.359, 3.829, 17.789], [-6.419, 1.116, 17.918], [-16.302, 1.365, 18.067], [-11.364, 4.238, 18.062], [-19.718, 1.171, 19.309], [-14.584, 4.103, 19.624], [-9.556, 1.24, 19.465], [-4.695, 3.862, 19.313], [-3.138, 1.236, 19.303], [-18.13, 4.247, 19.537], [-13.084, 1.458, 19.611], [-8.077, 4.275, 19.429], [-1.384, 4.003, 20.808], [-16.359, 1.274, 21.039], [-11.37, 4.176, 21.012], [-6.387, 1.258, 20.89], [-3.886, 5.432, 21.645], [-18.903, 2.615, 21.722], [-13.839, 5.594, 21.898], [-8.865, 2.751, 21.768], [-1.384, 1.207, 21.647], [-16.408, 4.102, 21.827], [-11.297, 1.334, 21.826], [-6.336, 4.076, 21.7], [-3.865, 2.616, 22.461], [-18.945, 5.465, 22.558], [-13.843, 2.748, 22.651], [-8.817, 5.566, 22.583], [-2.112, 5.321, 23.932], [-17.158, 2.543, 24.097], [-12.147, 5.491, 24.176], [-7.183, 2.607, 24.073], [-5.613, 5.652, 23.957], [-0.539, 2.714, 24.052], [-15.601, 5.594, 24.141], [-10.581, 2.894, 24.109]]}, "structure_relaxed_in_r2scan": {"lattice_angstrom": [[0.0, 5.66, 0.0], [-20.012, 0.0, 0.0], [-1.826, 1.154, 41.506]], "species": ["Zr", "Zr", "Zr", "Zr", "Ga", "Ga", "Ga", "Ga", "Ga", "Ga", "Ga", "Ga", "Zr", "Zr", "Zr", "Zr", "Zr", "Zr", "Zr", "Zr", "Zr", "Zr", "Zr", "Zr", "Be", "Be", "Te", "Te", "Te", "Te", "Be", "Te", "Te", "Te", "Be", "Te", "Te", "Be", "Be", "Be", "Be", "Be", "Be", "Be", "Te", "Be", "Te", "Te", "Te", "Te", "Te", "Te", "Te", "Te", "Te", "Be", "Be", "Be", "Be", "Be", "Te", "Te", "Te", "Te", "Te", "Be", "Be", "Be", "Be", "Be", "Te", "Te", "Te", "Te", "Te", "Be", "Be", "Be", "Be", "Be", "Te", "Te", "Te", "Te", "Te", "Be", "Be", "Be", "Be", "Be", "Te", "Te", "Te", "Te", "Te", "Be", "Be", "Be", "Be", "Be", "Te", "Te", "Te", "Te", "Te", "Be", "Be", "Be", "Be", "Be", "Te", "Te", "Te", "Te", "Te", "Be", "Be", "Be", "Be", "Be", "Te", "Te", "Te", "Te", "Te", "Be", "Be", "Be", "Be", "Be", "Be", "Te", "Be", "Te", "Be", "Be", "Be", "Te", "Te", "Te", "Be", "Be", "Te", "Be", "Te", "Be", "Te", "Be", "Te", "Te", "Te", "Te", "Te", "Te", "Be", "Zr", "Zr", "Zr", "Zr", "Zr", "Zr", "Te", "Zr", "Zr", "Zr", "Zr", "Zr", "Ga", "Ga", "Ga", "Ga", "Ga", "Ga", "Ga", "Ga", "Zr", "Zr", "Zr", "Zr", "Zr", "Zr", "Zr", "Zr", "Zr", "Zr", "Zr", "Zr", "Zr", "Zr", "Zr", "Zr", "Ga", "Ga", "Ga", "Ga", "Ga", "Ga", "Ga", "Ga", "Zr", "Zr", "Zr", "Zr", "Zr", "Zr", "Zr", "Zr", "Zr", "Zr", "Zr", "Zr"], "cartesian_positions_angstrom": [[-11.982, 1.513, -15.983], [-2.007, 1.473, -16.137], [-6.909, 4.432, -16.005], [-17.094, 4.206, -16.073], [-1.99, 4.295, -15.362], [-19.638, 5.649, -15.317], [-4.387, 2.969, -15.256], [-9.345, 5.887, -15.139], [-12.043, 4.307, -15.089], [-6.971, 1.57, -15.118], [-17.036, 1.439, -15.15], [-14.58, 2.834, -15.102], [-4.442, 5.844, -14.529], [-9.615, 3.015, -14.415], [-14.448, 5.694, -14.482], [-19.578, 2.774, -14.537], [-17.909, 5.268, -13.255], [-6.004, 3.125, -13.041], [-1.389, 5.751, -13.074], [-2.497, 2.77, -13.084], [-11.008, 5.825, -12.892], [-12.992, 2.98, -12.709], [-8.093, 1.037, -12.537], [-15.93, 1.828, -12.532], [-10.462, 2.628, -11.981], [-13.394, 0.281, -12.101], [-15.492, 4.565, -11.836], [-4.015, 4.788, -11.848], [-8.425, 3.974, -11.741], [-19.884, 3.745, -11.733], [-12.147, 5.416, -10.286], [-6.022, 1.54, -10.105], [-1.984, 1.454, -10.123], [-17.902, 1.37, -10.084], [-19.964, 5.63, -10.065], [-10.102, 1.213, -10.02], [-13.936, 1.586, -9.962], [-7.963, 5.659, -9.856], [-15.894, 0.121, -9.774], [-4.021, 0.19, -9.765], [-17.998, 2.809, -8.042], [-1.95, 2.856, -8.033], [-10.062, 2.816, -8.006], [-6.034, 2.835, -8.014], [-12.015, 4.259, -8.056], [-13.976, 2.898, -7.896], [-19.982, 4.266, -8.014], [-4.004, 4.23, -7.98], [-8.026, 4.217, -7.952], [-15.986, 4.229, -7.947], [-14.008, 1.415, -6.004], [-10.006, 1.415, -6.004], [-6.004, 1.415, -6.004], [-2.001, 1.415, -6.004], [-18.011, 1.415, -6.004], [-12.007, 0.0, -6.004], [-8.005, 0.0, -6.004], [-4.002, 0.0, -6.004], [0.0, 0.0, -6.004], [-16.009, 0.0, -6.004], [-12.007, 4.245, -4.002], [-8.005, 4.245, -4.002], [-4.002, 4.245, -4.002], [-20.012, 4.245, -4.002], [-16.009, 4.245, -4.002], [-10.006, 2.83, -4.002], [-6.004, 2.83, -4.002], [-2.001, 2.83, -4.002], [-18.011, 2.83, -4.002], [-14.008, 2.83, -4.002], [-10.006, 1.415, -2.001], [-6.004, 1.415, -2.001], [-2.001, 1.415, -2.001], [-18.011, 1.415, -2.001], [-14.008, 1.415, -2.001], [-8.005, 0.0, -2.001], [-4.002, 0.0, -2.001], [0.0, 0.0, -2.001], [-16.009, 0.0, -2.001], [-12.007, 0.0, -2.001], [-8.005, 4.245, 0.0], [-4.002, 4.245, 0.0], [-20.012, 4.245, 0.0], [-16.009, 4.245, 0.0], [-12.007, 4.245, 0.0], [-6.004, 2.83, 0.0], [-2.001, 2.83, 0.0], [-18.011, 2.83, 0.0], [-14.008, 2.83, 0.0], [-10.006, 2.83, 0.0], [-6.004, 1.415, 2.001], [-2.001, 1.415, 2.001], [-18.011, 1.415, 2.001], [-14.008, 1.415, 2.001], [-10.006, 1.415, 2.001], [-4.002, 0.0, 2.001], [0.0, 0.0, 2.001], [-16.009, 0.0, 2.001], [-12.007, 0.0, 2.001], [-8.005, 0.0, 2.001], [-4.002, 4.245, 4.002], [-20.012, 4.245, 4.002], [-16.009, 4.245, 4.002], [-12.007, 4.245, 4.002], [-8.005, 4.245, 4.002], [-2.001, 2.83, 4.002], [-18.011, 2.83, 4.002], [-14.008, 2.83, 4.002], [-10.006, 2.83, 4.002], [-6.004, 2.83, 4.002], [-2.001, 1.415, 6.004], [-18.011, 1.415, 6.004], [-14.008, 1.415, 6.004], [-10.006, 1.415, 6.004], [-6.004, 1.415, 6.004], [0.0, 0.0, 6.004], [-16.009, 0.0, 6.004], [-12.007, 0.0, 6.004], [-8.005, 0.0, 6.004], [-4.002, 0.0, 6.004], [-4.024, 4.237, 7.986], [-7.998, 4.265, 8.0], [-20.009, 4.25, 8.017], [-12.02, 4.238, 8.025], [-16.022, 4.244, 8.049], [-2.0, 2.854, 7.956], [-10.003, 2.852, 7.978], [-18.022, 2.825, 8.008], [-14.021, 2.814, 8.01], [-6.022, 2.827, 8.033], [-4.062, 5.763, 9.88], [-2.028, 1.39, 9.88], [-7.962, 5.696, 9.993], [-10.001, 1.413, 9.936], [-11.966, 5.675, 10.022], [-0.034, 5.638, 10.054], [-16.073, 5.672, 10.072], [-14.018, 1.38, 10.006], [-18.054, 1.423, 10.022], [-5.997, 1.487, 10.101], [-2.18, 2.911, 11.694], [-13.992, 2.993, 11.798], [-7.979, 4.162, 11.934], [-9.962, 2.823, 11.915], [-3.973, 4.478, 11.941], [-18.123, 2.795, 12.061], [-0.179, 4.164, 12.089], [-5.909, 2.973, 12.194], [-11.957, 4.298, 12.115], [-16.042, 4.247, 12.163], [-9.622, 0.996, 13.584], [-18.262, 0.887, 13.686], [-2.629, 1.794, 13.749], [-13.899, 1.893, 13.89], [-4.955, 3.832, 14.18], [-7.499, 2.841, 14.593], [-2.188, 4.771, 14.658], [-15.706, 5.691, 15.072], [-16.685, 2.832, 15.025], [-12.09, 5.64, 14.99], [-0.208, 2.5, 15.134], [-6.256, 0.26, 14.961], [-11.002, 2.958, 15.065], [-9.013, 5.543, 16.306], [-3.922, 2.477, 16.285], [-18.735, 5.511, 16.432], [-13.842, 2.889, 16.615], [-1.442, 0.923, 16.98], [-8.909, 2.762, 17.088], [-3.79, 5.234, 17.062], [-13.826, 5.668, 17.254], [-18.544, 2.781, 17.222], [-6.45, 3.884, 17.097], [-11.407, 1.368, 17.294], [-16.293, 4.243, 17.369], [-1.31, 3.841, 17.794], [-6.407, 1.107, 17.869], [-16.235, 1.386, 18.111], [-11.342, 4.199, 18.042], [-19.737, 1.186, 19.274], [-14.592, 4.083, 19.604], [-9.628, 1.22, 19.466], [-4.749, 3.89, 19.319], [-3.101, 1.315, 19.287], [-18.058, 4.308, 19.565], [-13.05, 1.472, 19.612], [-8.071, 4.314, 19.392], [-1.367, 4.025, 20.789], [-16.293, 1.3, 21.017], [-11.331, 4.148, 20.988], [-6.359, 1.231, 20.836], [-3.869, 5.448, 21.583], [-18.89, 2.618, 21.67], [-13.793, 5.57, 21.87], [-8.794, 2.729, 21.703], [-1.364, 1.205, 21.618], [-16.35, 4.127, 21.824], [-11.295, 1.292, 21.836], [-6.365, 4.06, 21.68], [-3.855, 2.626, 22.429], [-18.906, 5.468, 22.545], [-13.813, 2.725, 22.664], [-8.797, 5.544, 22.584], [-2.142, 5.288, 23.855], [-17.171, 2.534, 24.005], [-12.105, 5.441, 24.167], [-7.128, 2.551, 24.012], [-5.55, 5.629, 23.921], [-0.548, 2.703, 23.968], [-15.542, 5.598, 24.142], [-10.46, 2.876, 24.035]]}}], "notes_on_the_results": {"notes": ["in cells 1, 2, 3 and 4 the two interfaces together are rich in the semiconductor's anions, as the search could choose among a face's endings and add atoms; a real contact with fewer to draw on could have another barrier", "in 2 of its 4 cells the two crystals have mixed, so the interface isn't abrupt: the barrier there is that of the mixed layer found, and not of the contact's own crystal and face, and the interface energy includes the heat of that reaction, as far as this thin cell and short search let it go", "the search could add or remove atoms at the chemical potentials given, as if from a reservoir, and the interface energy includes what that gained; had the two crystals been their only source, with pure elements left over, the same cells would give 0.74 J/m², or less if those elements reacted in turn"]}, "run_times": ["structure search with the learned potential PET-MAD, 5 runs (167 to 212 atoms): 645 to 955 s each on 16 vCPUs (AMD EPYC, Intel Xeon).", "r²SCAN relaxation in our DFT code (167 atoms): 370 s on 16 vCPUs (Intel Xeon).", "r²SCAN single point in our DFT code (167 atoms): 1,784 s on 16 vCPUs (Intel Xeon).", "r²SCAN relaxation in our DFT code, 3 runs (202 to 212 atoms): 126 to 865 s each on 60 vCPUs (AMD EPYC).", "r²SCAN single point in our DFT code, 3 runs (202 to 212 atoms): 190 to 346 s each on 60 vCPUs (AMD EPYC, Intel Xeon)."]}